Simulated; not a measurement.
{"formula": "Hf3TaC4", "space_group": "Cmmm", "property": "orbital make-up of the electronic states", "method": {"name": "r²SCAN, with Löwdin's projections of the states", "program": "our DFT code", "known_error": "In our tests on 61 crystals, our DFT code and VASP agreed within 0.05 eV on a centre and 1 point on a share nine times in ten, but another choice of orbitals often changes a share by 10 to 60% of itself, and typically moves a centre by 0.1 eV, or by 0.3 for an early metal's d and 0.7 for a metal's p."}, "notes": ["Our DFT code projects the states on free atoms' orbitals, made orthogonal by Löwdin's method, and our own script averages over energy, so counts and shares are approximate.", "A shell's centre is the mean energy of the middle 80% of its filled states, over all its element's atoms, and its marks are the means around their 10% and 90% points. Its count includes its share of the bonds, so a formally empty shell has one too.", "Energies are from the Fermi level, and states are counted down to −17 eV. A shell may have gaps between its marks, so its centre is a mean and needn't be a level. Weight in a distant band can pull a mark far out, and the centre too.", "Densities of states are of both spins, and are converged to about 5%, except beside narrow peaks and in dips. Those at the Fermi level are averaged over about 0.1 eV, so beside a steep edge they take in its tail.", "The rest of the states lies in shells that aren't named, such as most elements' outer s, or in no orbital, as between the atoms. Most metals' empty p shells aren't projected on, so their neighbours' counts and shares take in part of that weight.", "These states are calculated without spin–orbit coupling, which would split Hf 5d and Ta 5d."], "values": {"filled_shells": {"Hf 5d": {"electrons_per_atom": 2.8, "centre_eV": null, "lower_mark_eV": null, "upper_mark_eV": -2.0}, "Ta 5d": {"electrons_per_atom": 3.5, "centre_eV": null, "lower_mark_eV": null, "upper_mark_eV": -2.0}, "C 2p": {"electrons_per_atom": 3.4, "centre_eV": -3.69, "lower_mark_eV": -5.7, "upper_mark_eV": -1.7}}, "states_at_the_fermi_level_per_eV_per_atom": 0.17, "mean_states_per_eV_per_atom_in_ranges_from_the_fermi_level": {"−1.5 to 0 eV": 0.15, "−0.3 to 0 eV": 0.17, "0 to 0.3 eV": 0.2, "0 to 1.5 eV": 0.25}, "shares_at_the_fermi_level_percent": {"C 2p": 39, "Hf 5d": 36, "Ta 5d": 20, "the rest": 4}, "states_at_the_fermi_level_per_eV_per_atom_of_its_element": {"Hf 5d": 0.17, "Ta 5d": 0.29, "C 2p": 0.14}}, "structure": {"cell": {"a": 6.501, "b": 9.166, "c": 3.245}, "sites": [["Hf", "2a", 0, 0, 0], ["Hf", "4f", 0.25, 0.25, 0.5], ["Ta", "2b", 0.5, 0, 0], ["C", "4h", 0.2569, 0, 0.5], ["C", "4i", 0, 0.2539, 0]], "relaxed_in": "r²SCAN", "starting_structure": "a calculated one from the Alexandria database"}, "ground_state": {"method": "r²SCAN", "program": "our DFT code", "energy_above_hull_meV_per_atom": 0, "magnetic_order": "none"}, "notes_on_the_results": {"notes": ["Part of Hf 5d lies far down, among the s bands, which pull its lower mark down to −11.2 eV, and can pull its centre too, which comes out at −4.50 eV, so neither is given as a value.", "Part of Ta 5d lies far down, among the s bands, which pull its lower mark down to −10.3 eV, and can pull its centre too, which comes out at −4.52 eV, so neither is given as a value.", "Within 1.5 eV of the Fermi level the density of states, per eV and atom and averaged over about 0.1 eV, is highest (0.32) at the upper end of that range. Within 1.5 eV of the Fermi level it is lowest (0.12) at −1.00 eV."]}, "run_times": {"this_property": ["Our DFT code, r²SCAN single point with density of states (8 atoms, 539 k-points, 3,380-point k-mesh for the density of states): 18 s on 16 vCPUs (AMD EPYC)."]}}